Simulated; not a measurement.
{"formula": "SrAg3In3", "space_group": "Pmmn", "property": "orbital make-up of the electronic states", "method": {"name": "r²SCAN, with Löwdin's projections of the states", "program": "our DFT code", "known_error": "In our tests on 61 crystals, our DFT code and VASP agreed within 0.05 eV on a centre and 1 point on a share nine times in ten, but another choice of orbitals often changes a share by 10 to 60% of itself, and typically moves a centre by 0.1 eV, or by 0.3 for an early metal's d and 0.7 for a metal's p."}, "notes": ["Our DFT code projects the states on free atoms' orbitals, made orthogonal by Löwdin's method, and our own script averages over energy, so counts and shares are approximate.", "A shell's centre is the mean energy of the middle 80% of its filled states, over all its element's atoms, and its marks are the means around their 10% and 90% points. Its count includes its share of the bonds, so a formally empty shell has one too.", "Energies are from the Fermi level, and states are counted down to −12 eV, or −17 for In 5s and In 5p. A shell may have gaps between its marks, so its centre is a mean and needn't be a level. Weight in a distant band can pull a mark far out, and the centre too.", "Densities of states are of both spins, and are converged to about 5%, except beside narrow peaks and in dips. Those at the Fermi level are averaged over about 0.1 eV, so beside a steep edge they take in its tail.", "The rest of the states lies in shells that aren't named, such as most elements' outer s, or in no orbital, as between the atoms. Most metals' empty p shells aren't projected on, so their neighbours' counts and shares take in part of that weight.", "The empty d shell of Sr is projected on for the shares, and not for the counts.", "The d shell of Sr is wide enough to take in part of the neighbours' states, so its weight at the Fermi level can be too high.", "These states are calculated without spin–orbit coupling, which would split In 5p."], "structure": {"origin_choice": 2, "cell": {"a": 4.664, "b": 7.763, "c": 9.196}, "sites": [["Sr", "2a", 0.25, 0.25, 0.2427], ["Ag", "2b", 0.25, 0.75, 0.4495], ["Ag", "4e", 0.25, 0.0322, 0.9187], ["In", "2b", 0.25, 0.75, 0.1284], ["In", "4e", 0.25, 0.0542, 0.6174]], "relaxed_in": "r²SCAN", "starting_structure": "a calculated one from the Open Quantum Materials Database"}, "values": {"filled_shells": {"Ag 4d": {"electrons_per_atom": 9.8, "centre_eV": -5.17, "lower_mark_eV": -5.9, "upper_mark_eV": -4.2}, "In 5s": {"electrons_per_atom": 1.4, "centre_eV": -5.44, "lower_mark_eV": -8.1, "upper_mark_eV": -1.4}, "In 5p": {"electrons_per_atom": 2.4, "centre_eV": -2.67, "lower_mark_eV": -6.4, "upper_mark_eV": -0.4}}, "states_at_the_fermi_level_per_eV_per_atom": 0.32, "mean_states_per_eV_per_atom_in_ranges_from_the_fermi_level": {"−1.5 to 0 eV": 0.4, "−0.3 to 0 eV": 0.36, "0 to 0.3 eV": 0.3, "0 to 1.5 eV": 0.32}, "shares_at_the_fermi_level_percent": {"In 5p": 54, "Sr 4d": 17, "In 5s": 9, "Ag 4d": 6, "the rest": 14}, "states_at_the_fermi_level_per_eV_per_atom_of_its_element": {"Sr 4d": 0.38, "Ag 4d": 0.045, "In 5s": 0.07, "In 5p": 0.41}}, "ground_state": {"method": "r²SCAN", "program": "our DFT code", "energy_above_hull_meV_per_atom": 12, "magnetic_order": "none"}, "notes_on_the_results": {"notes": ["Within 1.5 eV of the Fermi level the density of states, per eV and atom and averaged over about 0.1 eV, is highest (0.44) at −1.15 eV. Within 1.5 eV of the Fermi level it is lowest (0.26) at the upper end of that range."]}, "run_times": {"this_property": ["Our DFT code, r²SCAN single point with density of states, 2 runs (14 atoms, 160 k-points, 882-point k-mesh for the density of states): 42 to 59 s each on 16 vCPUs (AMD EPYC).", "Of these, the runs added for the analysis of the shells (methods run: r²SCAN) used 16 vCPU-minutes.", "Of these, the runs added for the analysis of the Fermi level (methods run: r²SCAN) used 11 vCPU-minutes.", "A calculation may also rest on runs that weren't added for it."]}}